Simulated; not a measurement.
{"formula": "Ba2TeO5", "space_group": "C2/c", "property": "lattice thermal conductivity", "of": {"temperature_K": 300}, "method": {"name": "harmonic phonons by finite displacements in r²SCAN", "program": "Our DFT code for the forces and phonopy 4.13 for the interpolation, with our own scripts for the force constants and sums", "known_error": "In our tests of r²SCAN, 11 of 136 crystals with a measured structure had an imaginary mode, and in 7 crystals whose lowest mode was at 20i to 73i cm⁻¹, VASP's lay within 9 cm⁻¹ of it."}, "notes": ["Wavevectors q are in the reciprocal axes of the conventional cell.", "The values leave out spin–orbit coupling.", "The remaining notes are on the crystal's structure and ground state.", "The gap in r²SCAN is typically 20 to 30% too narrow, by our tests."], "caution": "Some of these results are doubtful; see the notes after them.", "structure": {"cell": {"a": 13.034, "b": 6.119, "c": 7.661, "beta": 123.26}, "sites": [["Ba", "8f", 0.1624, 0.4948, 0.4803], ["Te", "4a", 0, 0, 0], ["O", "4e", 0, 0.8744, 0.25], ["O", "8f", 0.0543, 0.2797, 0.1232], ["O", "8f", 0.1664, 0.0958, 0.6262]], "relaxed_in": "r²SCAN", "starting_structure": "a calculated one from the Open Quantum Materials Database"}, "values": {"conductivity_W_per_m_K": null}, "ground_state": {"method": "r²SCAN", "program": "our DFT code", "energy_above_hull_meV_per_atom": 38, "magnetic_order": "none"}, "notes_on_the_results": {"notes": ["No conductivity was calculated, since the Boltzmann equation needs every phonon to be real.", "There are imaginary modes at 1 of the 7 wavevectors that were calculated. The lowest calculated mode is 14i cm⁻¹ at q = (0, 1/2, 0). It has 58% of its kinetic energy on Ba and 36% on O. O moves furthest. So the crystal would probably distort at 0 K, unless zero-point motion prevents it. Heat can make such a structure stable, which harmonic phonons can't show."]}, "run_times": {"this_property": ["Our DFT code, r²SCAN single point, 30 runs (16 atoms, 64 k-points): 18 to 32 s each on 4 vCPUs (AMD EPYC), summing to 11 min.", "Our DFT code, r²SCAN single point, 102 runs: from 13 s (32 atoms, 32 k-points) to 33 s (64 atoms, 16 k-points) on 16 vCPUs, summing to 30 min.", "Our DFT code, r²SCAN DFPT permittivity and Born charges with their ground state (16 atoms, 36 k-points, further k-points of its own for the field's response): 17 s on 16 vCPUs (AMD EPYC).", "phonopy, phonon spectrum and thermal properties from given force constants (16 atoms): 7 s on 4 vCPUs (AMD EPYC).", "phonopy, phonon density of states from given force constants (16 atoms): 4 s on 4 vCPUs (AMD EPYC).", "Together these used 8.9 vCPU-hours."]}}